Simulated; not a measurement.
{"property": "capture of carriers at a defect's level", "host": "4H-SiC", "formula": "SiC", "space_group": "P6_3mc", "defect": "Si on a site of C next to Ti on a site of Si", "symbol": "Si_C–Ti_Si", "level": "(0/-1)", "lies_on": "the quasi-cubic site of C and the quasi-cubic site of Si", "series": ["Capture at the levels of Si_C–Ti_Si in 4H-SiC", "Capture at the (0/-1) level of Si_C in 4H-SiC, alone and with a neighbouring defect", "Capture at the (0/-1) level of Ti_Si in 4H-SiC, alone and with a neighbouring defect"], "method": "Every value is calculated by DFT, and not measured, in our plane-wave PAW DFT code. Each is under its method's name: the screened hybrid HSE06; DD-r²SCAN, which is r²SCAN with a share of 1/ε∞ = 0.151 of unscreened exact exchange; the middle-range hybrid HISS; or plain r²SCAN, whose gap is too narrow. The cell has 160 sites, on r²SCAN's lattice, with a shifted 2×2×2 k-mesh and smooth cutoffs centred on 390 eV (HSE06, DD-r²SCAN, HISS and r²SCAN). Each charge's start came from a search of many sites, shapes and spins in r²SCAN and HSE06, on an earlier build. HSE06 relaxed those starts. To find two states that a downhill path joins, one charge's structure is then given the other charge and relaxed. Each method relaxed both states at those spins, and followed each along the line through the minima, with closed shells kept unpolarised. Lower electronic states were searched for at both minima's structures, and not at the other points. The points take a looser SCF tolerance than the default, which moved a test's energy by under 0.2 meV. Where the carrier leaves its orbital on the defect, the difference of the two curves is extended as a straight line. Levels have Kumagai and Oba's correction (Phys. Rev. B 89, 195205), and count from that method's own band edges. The ions beyond the cell are added, as a second vibration that a point charge displaces, to the relaxation energies, Huang–Rhys factors, light, barriers and cross-sections. Cross-sections follow Alkauskas, Yan and Van de Walle (Phys. Rev. B 90, 075202), on each method's anharmonic curves. All take HSE06's electron–phonon coupling with the bands within 26 meV of the edge, uncorrected for the cell's charge, and a point charge's Sommerfeld factor at HSE06's harmonic mean mass. That analysis is by our own code. There is no spin–orbit coupling, dispersion term, vibrational entropy or narrowing of the gap by vibrations.", "lab_check": {"result": "This kind missed most of the marks that were set before it was compared with measurements. Only its levels passed. The figures are HSE06's, mostly for Si, Ge and GaN, and no gate oxide or silicon nitride was checked.", "levels": "Passed in HSE06 and DD-r²SCAN, and missed in the other two. 55 of 57 were found, and missed by 0.13 eV on average (10% of the gap), and by up to 0.67. DD-r²SCAN's missed by 0.13, HISS's by 0.18 and r²SCAN's by 0.28. Differences within a host missed by 0.14 eV, which is 90% of their mean size, though those over 0.2 eV had the right sign in 93% of pairs. The only three in oxides (Ga₂O₃ and ZnO) were all about 0.4 eV too shallow (34 to 71% of their depth). HSE06's gaps of GaN and AlN are 8% too narrow, and the other hybrids' 5 to 16% too wide. Oxides' gaps may be further off.", "relaxation_energies": "Missed. 20 were too large by 0.17 eV on average (53% of the measured mean), as an offset and not a factor, and the other hybrids' were larger still. In GaN about 0.07 eV of that comes from how the measured ones are defined. Changes within a host were good to 28%, and those over 0.1 eV had the right sign in 96% of pairs. Ten phonon energies were 37% too low, largely as they leave out the ions beyond the cell.", "light": "Missed. All 16 energies were too low, by 0.45 eV on average (17%; DD-r²SCAN's missed by 12% and HISS's by 11%) and by up to 1.3 in ZnO, though changes over 0.2 eV within a host all had the right sign. Ten widths in GaN were within 11% on average, but their order was unreliable.", "cross_sections": "Missed badly. 30 of 44 got a value. The 16 that release under three times their relaxation energy were off by a median factor of 10, and by up to 10⁵. The other 14 were off by a median factor of about 6,000, and by up to 10¹⁰ or more, nearly all too low, as were all 7 at attractive centres.", "barriers": "Missed. The cross-sections' own had a value for only 11, which missed by 0.02 eV on average, or as much as their size. Of the 16 classical barriers on the curves, 8 were under 0.1 eV, and the rest were 0.12 to 2.3 eV. So a high barrier or a small cross-section here doesn't show that the real capture is slow."}, "known_error": "A random sample, of 69 levels of 25 defects, was repeated in HSE06 in a cell about twice as large, at one k-point. In gaps over 2 eV the levels moved by 0.3% of the gap on average, the relaxation energies by 1.5% of their mean and the barriers by 5% of theirs. In narrower gaps those were 1.3%, 7% and 27%, the last mostly in a few cases. Cross-sections typically moved under twofold, but at worst by over 10⁵ (in Ge). By the later, fuller set of those repeats, about one in nine distances between the minima, and one in seven Huang–Rhys factors, moved by 10% or more. Searching 26 crossings in all coordinates changed their barriers by about 20% of their mean, and lowered 5 by over 0.1 eV. In a small cell, VASP's HSE06 repeated 172 sums of the two relaxation energies to 0.3% of their mean in the wider gaps, and to 0.5% in the narrower. In one more it ended in another electronic state, and was 55% higher. A barrier that rests on an extended curve is rough. Searching 61 defects again, with three times the random moves, found a lower state at 7 of their 183 stable charges (4%).", "definitions": "Q is the mass-weighted distance along the straight line from the higher charge's minimum (x = 0) to the lower's (x = 1). A charge's relaxation energy is its energy at the other's structure above its own minimum. Its phonon energy is from the cell's curvature along Q about that minimum, and its Huang–Rhys factor counts the phonons in its relaxation. A barrier on the curves is the least classical energy at which the two states meet, with the carrier at its band's edge. Tunnelling or a crossing off the line can make a real activation energy far lower, and a repulsive centre's field adds to it. Marcus's is (released − λ)²/4λ, for the mean relaxation energy λ, where the two are within twofold. A capture is inverted if it releases more than the final charge's relaxation energy. Light's energies are vertical ones, between the level and that band's edge. They're given where they lie in the gap and both charges keep the carrier on the defect, and don't show that it glows. A width is at half height, for a Gaussian. It takes one vibration along the line for all those in the cell, and so is narrower than they would give wherever soft and stiff ones both take part. A cross-section is for direct capture by many phonons alone, into one final structure, and is the coefficient over √(3kT/m), with the density-of-states mass. It leaves out capture through excited or hydrogen-like states, other vibrations, Auger capture and light, so a real one can be far larger. The carrier is taken to be in its band, though many oxides trap holes by themselves. A host's atom between the sites, with an empty site beside it, has sometimes just swung aside by about 1 Å, with its bonds whole. A small v is a vacancy.", "notes_with_values_in_HSE06_unless_they_name_another_method": ["Some of these results are doubtful; see the notes after them."], "band_gap_eV": {"HSE06": 3.14, "DD-r²SCAN": 3.5, "HISS": 3.68, "r²SCAN": 2.61}, "level_above_valence_band_eV": {"HSE06": 2.9, "DD-r²SCAN": 3.05, "HISS": 3.11, "r²SCAN": 2.56}, "distance_between_the_minima_u½Å": {"HSE06": 0.65, "DD-r²SCAN": 0.64, "HISS": 0.69, "r²SCAN": 0.59}, "longest_move_of_an_atom_Å": {"HSE06": 0.06, "DD-r²SCAN": 0.06, "HISS": 0.07, "r²SCAN": 0.05}, "part_of_each_relaxation_energy_from_ions_beyond_the_cell_eV": 0.09, "states": [{"charge": 0, "net_spin_μB": 0, "structure_in_HSE06": "One Si lies on a 4-fold site of C, with 3 Si at 2.18 Å and 1 Ti at 2.35 Å. One Ti lies 0.74 Å from a 4-fold site of Si, with 4 C at 1.98 to 2.32 Å and 4 Si at 2.35 to 2.63 Å. Those two atoms are 2.35 Å apart.", "relaxation_energy_eV": {"HSE06": 0.32, "DD-r²SCAN": 0.33, "HISS": 0.37, "r²SCAN": 0.28}, "phonon_energy_meV": {"HSE06": 69, "DD-r²SCAN": 70, "HISS": 72, "r²SCAN": 68}, "Huang_Rhys_factor": {"HSE06": 4.1, "DD-r²SCAN": 4.1, "HISS": 4.7, "r²SCAN": 3.5}}, {"charge": -1, "net_spin_μB": 1, "structure_in_HSE06": "One Si lies on a 4-fold site of C, with 3 Si at 2.17 to 2.18 Å and 1 Ti at 2.35 Å. One Ti lies 0.73 Å from a 4-fold site of Si, with 4 C at 1.99 to 2.36 Å and 3 Si at 2.35 to 2.64 Å. Those two atoms are 2.35 Å apart.", "relaxation_energy_eV": {"HSE06": 0.32, "DD-r²SCAN": 0.32, "HISS": 0.38, "r²SCAN": 0.26}, "phonon_energy_meV": {"HSE06": 67, "DD-r²SCAN": 69, "HISS": 70, "r²SCAN": 65}, "Huang_Rhys_factor": {"HSE06": 4.1, "DD-r²SCAN": 4.2, "HISS": 4.9, "r²SCAN": 3.3}}], "electron_capture": {"reaction": "Si_C–Ti_Si(0) + e⁻ → Si_C–Ti_Si(-1)", "centre": "neutral", "energy_released_eV": {"HSE06": 0.24, "DD-r²SCAN": 0.45, "HISS": 0.57, "r²SCAN": 0.05}, "barrier_rests_on_an_extended_curve_in": "DD-r²SCAN and HISS", "barrier_on_the_curves_eV": {"HSE06": 0.01, "DD-r²SCAN": 0.01, "HISS": 0.02, "r²SCAN": 0.04}, "Marcus's_barrier_eV": {"HSE06": 0.01, "DD-r²SCAN": 0.01, "HISS": 0.02, "r²SCAN": 0.04}, "emitted_light_eV": {"DD-r²SCAN": 0.13, "HISS": 0.19}, "absorbed_light_that_frees_the_carrier_eV": {"HSE06": 0.56, "DD-r²SCAN": 0.78, "HISS": 0.94, "r²SCAN": 0.33}, "direct_multiphonon_cross_section_at_300_K_cm²": {"HSE06": 8.9e-15, "DD-r²SCAN": 9.7e-15, "HISS": 8.9e-15, "r²SCAN": 2.2e-15}, "its_range_among_the_hybrids_in_decades": 0.0, "in_HSE06": {"coupling_eV_per_u½Å": 0.12, "coupling_taken_at": "Si_C–Ti_Si(-1)", "Sommerfeld_factor_at_300_K": 1.0, "coefficient_at_300_K_cm³_per_s": 1.8e-07, "cross_section_cm²": {"150 K": 1.3e-14, "450 K": 6.7e-15}, "its_activation_energy_near_300_K_eV": -0.02}}, "hole_capture": {"reaction": "Si_C–Ti_Si(-1) + h⁺ → Si_C–Ti_Si(0)", "centre": "attractive", "energy_released_eV": {"HSE06": 2.9, "DD-r²SCAN": 3.05, "HISS": 3.11, "r²SCAN": 2.56}, "barrier_on_the_curves_eV": {"HSE06": "over 2.5", "DD-r²SCAN": "over 2.5", "HISS": "over 2.5", "r²SCAN": "over 2.5"}, "Marcus's_barrier_eV": {"HSE06": "over 2.5", "DD-r²SCAN": "over 2.5", "HISS": "over 2.5", "r²SCAN": "over 2.5"}, "emitted_light_eV": {"HSE06": 2.58, "DD-r²SCAN": 2.72, "HISS": 2.74, "r²SCAN": 2.28}, "its_width_at_0_K_eV": {"HSE06": 0.38, "DD-r²SCAN": 0.39, "HISS": 0.41, "r²SCAN": 0.36}, "absorbed_light_that_frees_the_carrier_eV": {"DD-r²SCAN": 3.37, "HISS": 3.49}, "doubts_on_the_cross_section": "In HSE06 the capture releases over three times its relaxation energy, where one vibration gives far too little, and other routes usually take over. An attractive centre often captures much faster through its hydrogen-like states.", "direct_multiphonon_cross_section_at_300_K_cm²": {"HSE06": "under 1e-24", "DD-r²SCAN": "under 1e-24", "HISS": "under 1e-24", "r²SCAN": "under 1e-24"}, "in_HSE06": {"coupling_eV_per_u½Å": 0.017, "coupling_taken_at": "Si_C–Ti_Si(-1)", "Sommerfeld_factor_at_300_K": 13.0}}, "agreement_between_methods": {"the_level_lies": {"in the gap's upper half": "HSE06, DD-r²SCAN, HISS and r²SCAN"}, "the_lower_barrier_on_the_curves_is": {"the electron's": "HSE06, DD-r²SCAN, HISS and r²SCAN"}, "the_electron's_capture_is": {"not inverted": "HSE06 and r²SCAN", "inverted": "DD-r²SCAN and HISS"}, "the_hole's_capture_is": {"inverted": "HSE06, DD-r²SCAN, HISS and r²SCAN"}, "range_of_λ_among_the_hybrids_as_percent_of_its_mean": 17}, "atoms_in_HSE06": {"orbital_that_takes_the_carrier": "By Löwdin's projections at x = 0.5 and one k-point, which can make like atoms differ, it has 65% on Ti1 (mostly d), and 3% on the half of the atoms that is furthest from the defect.", "bonds_and_near_distances_that_change_most_Å_from_0_to_-1": ["C1–Ti1 1.984 → 2.060", "C2–Ti1 1.984 → 2.052", "C4–Ti1 2.320 → 2.363", "Si6–Ti1 2.635 → 2.594", "Si5–C1 1.869 → 1.828", "Si7–C4 1.957 → 1.917"], "columns": "atom | place at x = 0, in Å from the defect's middle | move to x = 1, in Å | moments at x = 0 and 1, in μB", "nearest_atoms": ["Si1 | 0.00 0.00 1.18 | 0.01 0.00 0.01 | 0.00 0.02", "Ti1 | 0.00 0.00 -1.18 | 0.04 0.03 0.01 | 0.00 0.61", "C1 | -0.01 -1.98 -1.14 | -0.01 -0.04 -0.03 | 0.00 0.03", "C2 | -1.72 0.99 -1.14 | -0.04 0.01 -0.03 | 0.00 0.03", "C3 | 1.72 0.99 -1.14 | 0.05 0.03 -0.02 | 0.00 0.00", "Si2 | 0.00 1.96 2.12 | 0.00 -0.01 0.01 | 0.00 0.01", "Si3 | 1.71 -0.98 2.12 | -0.01 0.00 0.01 | 0.00 0.01", "Si4 | -1.71 -0.99 2.12 | 0.01 0.00 0.00 | 0.00 0.00", "C4 | 0.00 0.00 -3.50 | -0.01 -0.01 -0.03 | 0.00 0.03", "Si5 | 0.00 -1.90 -3.00 | 0.00 0.01 0.01 | 0.00 0.04", "Si6 | 1.65 0.95 -3.00 | -0.01 -0.01 0.00 | 0.00 0.03", "Si7 | 0.00 0.00 -5.45 | 0.00 0.00 0.01 | 0.00 0.01"]}, "curves_in_HSE06": {"columns": "x | Q in u½Å | the cell's energy in eV above its own minimum, of Si_C–Ti_Si(0) | of Si_C–Ti_Si(-1). Brackets mark a point that the curve leaves out, as one charge's electrons are changing their state there or before it, and a dash one that wasn't obtained.", "points": ["-3.18 | -2.06 | 2.603 | –", "-2.36 | -1.53 | 1.405 | –", "-1.56 | -1.01 | 0.606 | –", "-0.77 | -0.50 | 0.144 | (0.582)", "0.00 | 0.00 | 0.000 | 0.229", "0.25 | 0.16 | 0.015 | 0.129", "0.50 | 0.32 | 0.059 | 0.057", "0.75 | 0.49 | 0.133 | 0.014", "1.00 | 0.65 | 0.235 | 0.000", "1.78 | 1.15 | 0.729 | 0.138", "2.63 | 1.70 | 1.553 | 0.595", "3.51 | 2.28 | 2.707 | 1.392", "4.46 | 2.89 | 4.250 | 2.590"]}, "host_crystal": {"primitive_cell_Å": ["3.0779 0.0000 0.0000", "-1.5390 2.6655 0.0000", "0.0000 0.0000 10.0772"], "supercell_matrix": [[0, 4, 0], [2, -1, -1], [-5, -2, 0]], "nearest_image_Å": 12.3, "means_over_directions_in_r²SCAN": {"optical_permittivity": 6.64, "static_permittivity": 10.0, "mean_longitudinal_optical_phonon_meV": 121}, "masses_of_one_band_and_valley_in_HSE06": {"electron": {"density_of_states": 0.35, "harmonic_mean": 0.34}, "hole": {"density_of_states": 1.6, "harmonic_mean": 0.68}}}, "notes_on_the_results": {"notes_with_values_in_HSE06_unless_they_name_another_method": ["In r²SCAN the carrier changes its orbital on the defect between the minima. The curves keep to one orbital, so barriers beyond that change are less sure."]}, "run_times": ["HSE06 relaxation and search for lower electronic states in our DFT code, 3 runs (160 atoms): 21 to 61 s each on one H100.", "HSE06 in our DFT code: both charges' relaxations, the points of both curves, and the searches for lower electronic states (160 atoms): 210 s on one H100.", "HSE06 relaxation of the perfect supercell, and band edges in the primitive cell, in our DFT code (160 atoms): 12 s on one H200.", "HSE06 electron–phonon couplings with the band edges in our DFT code (160 atoms): 88 s on one H100.", "DD-r²SCAN in our DFT code: both charges' relaxations, the points of both curves, and the searches for lower electronic states (160 atoms): 233 s on one H100.", "DD-r²SCAN relaxation of the perfect supercell, and band edges in the primitive cell, in our DFT code (160 atoms): 15 s on one H100.", "HISS in our DFT code: both charges' relaxations, the points of both curves, and the searches for lower electronic states (160 atoms): 245 s on one H100.", "HISS relaxation of the perfect supercell, and band edges in the primitive cell, in our DFT code (160 atoms): 33 s on one H200.", "r²SCAN in our DFT code: both charges' relaxations, the points of both curves, and the searches for lower electronic states (160 atoms): 1,167 s on 32 vCPUs (Intel Xeon 6975P-C).", "r²SCAN relaxation of the perfect supercell, and band edges in the primitive cell, in our DFT code (160 atoms): 17 s on 32 vCPUs (AMD EPYC)."]}